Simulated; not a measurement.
{"formula": "VPtAl2", "space_group": "P4/mmm", "property": "optical response and colour of a metal", "method": {"name": "r²SCAN", "program": "dft", "known_error": "In our tests on 21 metals, its reflectance near 633 nm missed the measured one by 4 percentage points in the median, but by 19 to 28 in copper, TiN and AuAl₂, and in an earlier test by 38 in VN."}, "notes": ["The spectrum is that of independent particles, without local fields or spin–orbit coupling. The free electrons' damping isn't calculated, but taken as 0.1 eV. The transitions between bands are smeared by 0.1 eV, and their lifetimes, which would smooth peaks and dips, are left out.", "A reflectance is a flat surface's at normal incidence, and the colour is that of its mirror reflection in daylight. They and ε are means over polarisations. The film is free-standing and has that mean ε, and the sunlight is AM1.5G. The sphere is far smaller than the wavelength, and a value for a range is a mean over photon energy. The dip is the lowest clear local minimum from 390 to 750 nm, and its place is only rough.", "These are the figures of the magnetic order that is given, and can change much with that order. The plasma energy and colour can be far off if the moments are false.", "The lowest plasmon is taken as the first energy at which ε₁ rises through zero with an ε₂ under 2, or under 5 if that zero is sharp. The strongest peak of energy loss can lie far higher. Over 8 eV ε₁ often grazes zero, so the plasmon can be many eV wide, and another zero could have counted. Its energy hasn't been tested against measurement.", "The remaining notes are on the crystal's structure and ground state.", "r²SCAN can give a metal moments that are too large, or that the real one lacks, and can choose the wrong order."], "values": {"unscreened_plasma_energy_of_free_electrons_eV": 4.14, "least_unscreened_plasma_energy_over_polarisations_eV": 3.52, "polarisation_of_plasmon_and_onset": "across c", "lowest_plasmon_eV": 19.35, "interband_onset_eV": null, "reflectance_percent": {"450 nm": 42, "550 nm": 43, "633 nm": 44, "650 nm": 46}, "permittivity_at_633_nm": {"ε1": 2.1, "ε2": 13}, "dip_in_reflectance": {"wavelength_nm": 590, "reflectance_percent": 41}, "interband_ε2": {"0.5 eV": 17, "0.75 eV": 23, "1 eV": 32, "1.25 eV": 31, "1.5 eV": 23, "2 eV": 13, "3 eV": 15, "5 eV": 10}, "colour_CIELAB": {"L*": 71, "a*": 1, "b*": 0, "C*": 1}, "sunlight_absorbed_by_an_opaque_piece_percent": 48, "daylight_through_a_10_nm_film_percent": 32, "width_of_hyperbolic_range_eV": 0.0, "absorption_of_a_small_sphere_in_water_um2_per_um3": {"400 to 700 nm": 15, "700 to 1350 nm": 5.9}, "mean_interband_ε2_from_800_to_2500_nm": 27}, "structure": {"cell": {"a": 4.1, "c": 3.443}, "sites": [["V", "1a", 0, 0, 0], ["Pt", "1c", 0.5, 0.5, 0], ["Al", "2e", 0, 0.5, 0.5]], "relaxed_in": "r²SCAN", "starting_structure": "a calculated one from the Alexandria database"}, "ground_state": {"method": "r²SCAN", "program": "dft", "energy_above_hull_meV_per_atom": 88, "magnetic_order": "antiferromagnetic"}, "notes_on_the_results": {"notes": ["The free electrons' plasma energy is 4.14 eV (4.4 across c and 3.5 along c). The plasmon is given for light polarised across c, where the crystal conducts best. That polarisation's ε₁ first rises through zero at 0.76 eV, but with an ε₂ of 30 that is too damped to count as a plasmon. The lowest zero that is sharp, or has little loss, is the plasmon at 19.35 eV.", "Up to 8 eV, the mean ε₂ of the transitions between bands has a local peak of 31 at 1.1 eV. For light polarised across c, the ε₂ of the transitions between bands is already over 1 at 0.3 eV, the lowest energy that is looked at, so no onset is given. A clear window, in which it stays under 1 just above the plasmon, is looked for only where the plasmon lies under 5 eV.", "At 633 nm, depending on the polarisation, it reflects 41% across c and 48% along c, a contrast of 7 points.", "The absorption of a small sphere of it in water has no strong, clear peak between 0.5 and 5 eV, but rises to 52 μm² per μm³ by 5 eV. The sphere's plasmon needs ε₁ near −3.5 and a small ε₂.", "From 3.52 eV to 5.12 eV, ε₁ is negative for one polarisation and positive for another, and that is the widest of several such stretches. But to count as hyperbolic it has to be larger in size than ε₂ in both, and no such range is 0.05 eV wide. Within that stretch it comes nearest at 4.01 eV, where ε is 4.9 + 11i across c and −8.4 + 19i along c."]}, "run_times": {"this_property": ["r²SCAN single point with independent-particle optics (8 atoms, 1,944 k-points, 94 bands, k·p interpolation between the k-points, spin-polarised): 2.0 min on 16 vCPUs (Intel Xeon)."]}}